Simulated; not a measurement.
{"material": "Pt(111) on MgTiO₃(0001) (ilmenite structure)", "family": "metal films on oxides and halides", "design": {"metal": "Pt(111)", "substrate": "MgTiO3(0001)"}, "interface": "Pt(111) on MgTiO₃(0001) (ilmenite structure)", "metal_structure": "fcc", "model": "A clean film on a clean face, at 0 K. It is strained to a common cell with at least six of its atoms to a layer, and never to a smaller one or a multiple of that, even where the two lattices match, so it usually meets the face at many different sites. The work of adhesion is the work to part them, or twice the metal's surface energy if that is less. The contact angle follows from it by the Young–Dupré equation.", "method": "r²SCAN+rVV10 with PAW at 450 eV, in the DFT code. The learned potential PET-MAD searched for the face's reconstruction and the film's placing, and DFT relaxed the lowest that it found, with the ceramic's lower half held and the film's outer layers rigid. There is no dipole correction. Each material's crystal and surface energy, and an insulator's band edges, were calculated once beforehand, and aren't among this design's timed runs.", "check_against_measurements": {"summary": "The work of adhesion was compared with published wetting, mostly read at second hand (Harding 1970, Ogino 1973, Li 1992, Gladkikh 2015, and others). Nearly all is of liquid drops, whose works were divided by 0.78, the median ratio of the liquids' measured tensions to the calculated surface energies. On 46 pairs, changes were 0.73 J/m² off, against 0.84 for predicting none, but changes of substrate alone were no better than predicting none, and Fe, Co and Ni on silica came out about 1 J/m² too low. So the least change is supported only for a change of metal. A single contact angle, fitted to all pairs, does better, at 0.60. Pairs that reacted in the laboratory were left out, though some are allowed here, such as Ti on MgO. The angle was not scored, and the height and the barrier are unchecked. Three pairs that were found later, on Y₂O₃ and BaTiO₃, were missed by 0.4 to 0.6 J/m², and leave those figures nearly as they are. Only 16 of the listed crystals were compared, so the rest are unchecked, as are films of Sb, Bi and compounds.", "properties": {"work of adhesion": {"bar": "missed, with an error in a change of 0.73 J/m² where at most 0.45 was allowed, and 73% of signs right where 80% were needed", "least_change_taken_as_resolved": "0.8 J/m²"}}, "failed": {"a work of adhesion's change between two substrates": "an error in a change of 0.68 J/m², against a bar of 0.45 and 0.60 for predicting no change"}}, "warnings": ["There is no Hubbard U, and no spin unless the metal is a magnet, so electrons that pass to the oxide's cations are poorly described."], "work_of_adhesion_J_per_m2": 0.92, "work_to_part_J_per_m2": 0.92, "work_to_part_before_sides_relax_J_per_m2": 1.03, "work_to_part_by_PET_MAD_J_per_m2": 0.59, "given_back_as_sides_relax_J_per_m2": {"film": 0.04, "ceramic": 0.07}, "contact_angle_degrees": 124, "metal_surface_energy_J_per_m2": 2.1, "ceramic_surface_energy_mean_of_both_faces_J_per_m2": 1.4, "first_layer_above_highest_ceramic_atom_angstrom": 2.3, "first_layer_to_nearest_ceramic_atom": {"Pt–Mg": {"least_angstrom": 2.63, "mean_angstrom": 3.02, "film_atoms": 13, "film_atoms_near_the_least": 6, "near_means_within_angstrom": 0.35}, "Pt–O": {"least_angstrom": 2.59, "mean_angstrom": 3.04, "film_atoms": 13, "film_atoms_near_the_least": 3, "near_means_within_angstrom": 0.35}, "Pt–Ti": {"least_angstrom": 3.7, "mean_angstrom": 4.1, "film_atoms": 13, "film_atoms_near_the_least": 7, "near_means_within_angstrom": 0.35}}, "in_the_top_angstrom_of_a_cell_of_the_bare_face": "1 Mg and 3 O", "area_angstrom2": 88.1, "film_principal_strains": [0.0078, 0.0078], "angle_as_laid_between_film_shortest_in_plane_bond_and_face_shortest_repeat_degrees": 13.9, "k_mesh": [3, 3, 1], "electron_barrier_with_HSE06_edges_eV": 3.2, "ceramic_HSE06_gap_on_its_mesh_eV": 5.34, "barrier_range_over_the_middle_atoms_eV": 0.19, "barrier_definition": "The bulk's HSE06 conduction edge, lined up on the electrostatic potential at the slab's middle atoms, less the slab's r²SCAN+rVV10 Fermi level. The range is the span of those atoms' line-ups. That span is between single sites of a thin, relaxed slab, and isn't the mean's error. In 173 test designs the innermost atoms alone moved the mean by at most about 0.25 eV.", "bulk_HSE06_and_r2SCAN_edges_seconds_on_16_CPUs": 20, "crystals": ["MgTiO₃ is indexed in R-3, with a = 5.043 Å, c = 13.833 Å, as DFT relaxed it. It started from the Crystallography Open Database's entry 9003758, which PET-MAD relaxed first."], "structure_relaxed_by_PET_MAD": {"cell_angstrom": [[10.087, 0.0, 0.0], [5.043, 8.735, 0.0], [0.0, 0.0, 27.959]], "elements": ["Mg", "Mg", "Mg", "Mg", "O", "O", "O", "O", "O", "O", "O", "O", "O", "O", "O", "O", "Ti", "Ti", "Ti", "Ti", "Ti", "Ti", "Ti", "Ti", "O", "O", "O", "O", "O", "O", "O", "O", "O", "O", "O", "O", "Mg", "Mg", "Mg", "Mg", "Mg", "Mg", "Mg", "Mg", "O", "O", "O", "O", "O", "O", "O", "O", "O", "O", "O", "O", "Ti", "Ti", "Ti", "Ti", "Ti", "Ti", "Ti", "Ti", "O", "O", "O", "O", "O", "O", "O", "O", "O", "O", "O", "O", "Mg", "Mg", "Mg", "Mg", "Pt", "Pt", "Pt", "Pt", "Pt", "Pt", "Pt", "Pt", "Pt", "Pt", "Pt", "Pt", "Pt", "Pt", "Pt", "Pt", "Pt", "Pt", "Pt", "Pt", "Pt", "Pt", "Pt", "Pt", "Pt", "Pt", "Pt", "Pt", "Pt", "Pt", "Pt", "Pt", "Pt", "Pt", "Pt", "Pt", "Pt", "Pt", "Pt", "Pt", "Pt", "Pt", "Pt", "Pt", "Pt", "Pt", "Pt", "Pt", "Pt", "Pt", "Pt", "Pt"], "positions_angstrom": [[2.519, 1.453, 5.5], [5.041, 5.821, 5.5], [7.562, 1.453, 5.5], [10.084, 5.821, 5.5], [3.491, 3.042, 5.79], [6.013, 7.41, 5.79], [8.534, 3.042, 5.79], [11.056, 7.41, 5.79], [5.7, 1.501, 5.789], [8.222, 5.868, 5.789], [10.744, 1.501, 5.789], [13.265, 5.868, 5.789], [5.932, 4.185, 5.789], [8.453, 8.552, 5.789], [10.975, 4.185, 5.789], [13.497, 8.552, 5.789], [15.128, 8.733, 6.62], [12.606, 4.366, 6.62], [10.085, 8.733, 6.62], [7.563, 4.366, 6.62], [5.042, 2.91, 7.114], [7.563, 7.278, 7.114], [10.085, 2.91, 7.114], [12.607, 7.278, 7.114], [4.088, 4.294, 7.987], [6.609, 8.661, 7.987], [9.131, 4.294, 7.987], [11.653, 8.661, 7.987], [4.322, 1.392, 7.987], [6.844, 5.76, 7.987], [9.365, 1.392, 7.987], [11.887, 5.76, 7.987], [6.716, 3.046, 7.987], [9.238, 7.413, 7.987], [11.76, 3.046, 7.987], [14.281, 7.413, 7.987], [2.522, 1.456, 8.915], [5.043, 5.824, 8.915], [7.565, 1.456, 8.915], [10.086, 5.824, 8.915], [-0.004, 0.004, 9.516], [2.518, 4.368, 9.519], [5.043, 0.002, 9.517], [7.563, 4.366, 9.517], [0.97, 1.541, 10.407], [3.482, 5.919, 10.398], [6.009, 1.551, 10.398], [8.514, 5.915, 10.416], [3.227, 0.055, 10.415], [5.746, 4.441, 10.409], [8.259, 0.061, 10.4], [10.78, 4.428, 10.398], [3.383, 2.758, 10.397], [5.9, 7.139, 10.415], [8.422, 2.754, 10.399], [10.929, 7.124, 10.408], [5.048, 2.912, 11.292], [7.561, 7.283, 11.308], [10.083, 2.908, 11.293], [12.6, 7.283, 11.293], [2.532, 1.473, 11.783], [5.022, 5.827, 11.782], [7.563, 1.455, 11.786], [10.086, 5.809, 11.785], [6.606, 2.803, 12.607], [9.118, 7.133, 12.653], [11.654, 2.809, 12.609], [14.155, 7.174, 12.606], [4.353, 4.323, 12.61], [6.913, 8.706, 12.645], [9.39, 4.31, 12.6], [11.914, 8.686, 12.608], [4.177, 1.614, 12.603], [6.65, 6.013, 12.646], [9.21, 1.608, 12.604], [11.725, 5.972, 12.61], [15.151, 8.736, 13.158], [12.608, 4.372, 13.219], [10.076, 8.714, 13.18], [7.539, 4.39, 13.159], [17.981, 11.688, 15.692], [15.257, 11.009, 15.647], [12.54, 10.356, 15.662], [19.903, 9.705, 15.71], [17.191, 8.998, 15.625], [18.744, 14.393, 15.681], [16.032, 13.701, 15.677], [13.344, 13.029, 15.733], [20.692, 12.37, 15.656], [14.46, 8.321, 15.73], [16.803, 16.409, 15.652], [24.183, 15.726, 15.619], [21.472, 15.044, 15.627], [19.522, 11.267, 17.976], [16.81, 10.56, 17.939], [14.095, 9.917, 17.952], [11.381, 9.24, 17.95], [18.744, 8.563, 17.944], [20.317, 13.95, 17.937], [17.59, 13.271, 17.957], [14.894, 12.593, 17.973], [22.238, 11.926, 17.957], [21.088, 16.618, 17.946], [18.352, 15.949, 17.979], [15.638, 15.296, 17.935], [23.027, 14.624, 17.95], [21.084, 10.811, 20.193], [18.369, 10.139, 20.193], [15.653, 9.467, 20.193], [12.938, 8.795, 20.193], [10.222, 8.123, 20.193], [21.86, 13.499, 20.193], [19.145, 12.827, 20.193], [16.429, 12.155, 20.193], [13.713, 11.483, 20.193], [22.636, 16.186, 20.193], [19.92, 15.514, 20.193], [17.205, 14.842, 20.193], [14.489, 14.171, 20.193], [17.981, 11.707, 22.459], [15.265, 11.035, 22.459], [12.55, 10.363, 22.459], [19.92, 9.691, 22.459], [17.205, 9.019, 22.459], [18.757, 14.395, 22.459], [16.041, 13.723, 22.459], [13.325, 13.051, 22.459], [20.696, 12.379, 22.459], [14.489, 8.347, 22.459], [16.817, 16.41, 22.459], [24.188, 15.738, 22.459], [21.472, 15.066, 22.459]]}, "structure_relaxed_by_DFT": {"cell_angstrom": [[10.087, 0.0, 0.0], [5.043, 8.735, 0.0], [0.0, 0.0, 27.959]], "elements": ["Mg", "Mg", "Mg", "Mg", "O", "O", "O", "O", "O", "O", "O", "O", "O", "O", "O", "O", "Ti", "Ti", "Ti", "Ti", "Ti", "Ti", "Ti", "Ti", "O", "O", "O", "O", "O", "O", "O", "O", "O", "O", "O", "O", "Mg", "Mg", "Mg", "Mg", "Mg", "Mg", "Mg", "Mg", "O", "O", "O", "O", "O", "O", "O", "O", "O", "O", "O", "O", "Ti", "Ti", "Ti", "Ti", "Ti", "Ti", "Ti", "Ti", "O", "O", "O", "O", "O", "O", "O", "O", "O", "O", "O", "O", "Mg", "Mg", "Mg", "Mg", "Pt", "Pt", "Pt", "Pt", "Pt", "Pt", "Pt", "Pt", "Pt", "Pt", "Pt", "Pt", "Pt", "Pt", "Pt", "Pt", "Pt", "Pt", "Pt", "Pt", "Pt", "Pt", "Pt", "Pt", "Pt", "Pt", "Pt", "Pt", "Pt", "Pt", "Pt", "Pt", "Pt", "Pt", "Pt", "Pt", "Pt", "Pt", "Pt", "Pt", "Pt", "Pt", "Pt", "Pt", "Pt", "Pt", "Pt", "Pt", "Pt", "Pt", "Pt", "Pt"], "positions_angstrom": [[2.519, 1.453, 5.5], [5.041, 5.821, 5.5], [7.562, 1.453, 5.5], [10.084, 5.821, 5.5], [3.491, 3.042, 5.79], [6.013, 7.41, 5.79], [8.534, 3.042, 5.79], [11.056, 7.41, 5.79], [5.7, 1.501, 5.789], [8.222, 5.868, 5.789], [10.744, 1.501, 5.789], [13.265, 5.868, 5.789], [5.932, 4.185, 5.789], [8.453, 8.552, 5.789], [10.975, 4.185, 5.789], [13.497, 8.552, 5.789], [15.128, 8.733, 6.62], [12.606, 4.366, 6.62], [10.085, 8.733, 6.62], [7.563, 4.366, 6.62], [5.042, 2.91, 7.114], [7.563, 7.278, 7.114], [10.085, 2.91, 7.114], [12.607, 7.278, 7.114], [4.088, 4.294, 7.987], [6.609, 8.661, 7.987], [9.131, 4.294, 7.987], [11.653, 8.661, 7.987], [4.322, 1.392, 7.987], [6.844, 5.76, 7.987], [9.365, 1.392, 7.987], [11.887, 5.76, 7.987], [6.716, 3.046, 7.987], [9.238, 7.413, 7.987], [11.76, 3.046, 7.987], [14.281, 7.413, 7.987], [2.522, 1.456, 8.915], [5.043, 5.824, 8.915], [7.565, 1.456, 8.915], [10.086, 5.824, 8.915], [0.002, -0.0, 9.472], [2.518, 4.368, 9.473], [5.036, 0.0, 9.473], [7.567, 4.374, 9.473], [0.972, 1.514, 10.433], [3.484, 5.911, 10.399], [6.006, 1.54, 10.403], [8.487, 5.918, 10.479], [3.238, 0.04, 10.474], [5.776, 4.459, 10.438], [8.271, 0.061, 10.404], [10.78, 4.438, 10.397], [3.381, 2.762, 10.399], [5.91, 7.163, 10.474], [8.417, 2.764, 10.399], [10.9, 7.142, 10.437], [5.051, 2.91, 11.28], [7.558, 7.29, 11.366], [10.081, 2.913, 11.278], [12.602, 7.283, 11.279], [2.533, 1.495, 11.788], [5.009, 5.823, 11.785], [7.568, 1.456, 11.769], [10.093, 5.802, 11.79], [6.602, 2.792, 12.592], [9.109, 7.089, 12.755], [11.65, 2.825, 12.585], [14.132, 7.166, 12.582], [4.36, 4.315, 12.595], [6.951, 8.74, 12.743], [9.399, 4.299, 12.578], [11.937, 8.683, 12.598], [4.186, 1.636, 12.583], [6.606, 6.055, 12.751], [9.209, 1.63, 12.593], [11.728, 5.977, 12.591], [15.137, 8.734, 13.044], [12.616, 4.379, 13.161], [10.086, 8.723, 13.055], [7.539, 4.392, 13.043], [17.986, 11.674, 15.523], [15.26, 11.009, 15.452], [12.551, 10.347, 15.469], [19.91, 9.702, 15.528], [17.202, 8.983, 15.353], [18.759, 14.39, 15.503], [16.039, 13.699, 15.493], [13.357, 13.019, 15.558], [20.694, 12.348, 15.464], [14.474, 8.308, 15.561], [16.831, 16.403, 15.456], [24.197, 15.709, 15.34], [21.486, 15.023, 15.35], [19.537, 11.266, 17.769], [16.814, 10.535, 17.722], [14.099, 9.912, 17.747], [11.383, 9.231, 17.741], [18.74, 8.548, 17.699], [20.334, 13.955, 17.722], [17.593, 13.265, 17.75], [14.902, 12.575, 17.763], [22.241, 11.921, 17.748], [21.106, 16.605, 17.706], [18.342, 15.945, 17.77], [15.624, 15.294, 17.714], [23.029, 14.632, 17.708], [21.081, 10.807, 19.955], [18.365, 10.135, 19.955], [15.65, 9.463, 19.955], [12.934, 8.791, 19.955], [10.218, 8.119, 19.955], [21.857, 13.495, 19.955], [19.141, 12.823, 19.955], [16.426, 12.151, 19.955], [13.71, 11.479, 19.955], [22.633, 16.183, 19.955], [19.917, 15.511, 19.955], [17.202, 14.839, 19.955], [14.486, 14.167, 19.955], [17.977, 11.703, 22.222], [15.262, 11.031, 22.222], [12.546, 10.359, 22.222], [19.917, 9.687, 22.222], [17.202, 9.015, 22.222], [18.753, 14.391, 22.222], [16.038, 13.719, 22.222], [13.322, 13.047, 22.222], [20.693, 12.375, 22.222], [14.486, 8.343, 22.222], [16.814, 16.407, 22.222], [24.185, 15.735, 22.222], [21.469, 15.063, 22.222]]}, "notes_on_the_results": {"warnings": ["The ceramic's top, from which the height is taken, is at its highest Mg, and 0.26 Å above the bare face's. Of the atoms in its outer 1 Å, 4 of 4 Mg have risen by 0.14 to 0.26 Å and 3 of 12 O have risen by 0.13 to 0.14 Å. The rest have kept their heights within 0.1 Å."]}, "run_times": ["search of a film's placings with PET-MAD (132 atoms): 50 s on 16 vCPUs (Intel Xeon).", "r²SCAN+rVV10 relaxation of a slab, 5 runs (52 to 132 atoms): 76 to 608 s each on 16 vCPUs (AMD EPYC).", "r²SCAN+rVV10 levels of a slab (132 atoms): 250 s on 16 vCPUs (Intel Xeon)."]}